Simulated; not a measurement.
{"formula": "Ca2SnS4", "space_group": "Pbam", "property": "spin–orbit splittings at the band edges", "method": {"name": "r²SCAN with spin–orbit coupling", "program": "dft", "known_error": "In our tests on 11 semiconductors with no atom heavier than tellurium, r²SCAN's split-off energies were typically 5% under the measured ones (in Carrier and Wei, arXiv:cond-mat/0403409), while its gaps are usually too narrow, and its spin splittings have had only one test against measurement (Sakano et al., arXiv:1205.3005)."}, "notes": ["The bands, and so the gap, were made self-consistent with spin–orbit coupling, with no atom moved.", "The crystal has an inversion, which with time reversal keeps every level twofold, so no band's spins are split.", "Coordinates of k are in the reciprocal axes of the conventional cell.", "The remaining notes are on the crystal's structure and ground state.", "The gap in r²SCAN is typically 20 to 30% too narrow, by our tests."], "caution": "The crystal's structure or ground state is in some doubt; see the notes after the results.", "values": {"r²SCAN_gap_without_the_coupling_eV": 1.14, "r²SCAN_gap_with_the_coupling_eV": 1.13, "valence_top_at": "Γ", "conduction_bottom_at": "zone-boundary point k = (0, 0, 0.5)", "valence_spin_splitting_meV": 0, "valence_spin_splitting_coefficient_α_eV_Å": 0, "conduction_spin_splitting_meV": 0, "conduction_spin_splitting_coefficient_α_eV_Å": 0}, "measured": ["Measured on Ca2SnS4 (orthorhombic): band gap 2.32 eV."], "structure": {"cell": {"a": 7.079, "b": 11.453, "c": 3.948}, "sites": [["Ca", "4g", 0.0929, 0.3155, 0], ["Sn", "2b", 0, 0, 0.5], ["S", "4g", 0.2353, 0.0509, 0], ["S", "4h", 0.1254, 0.7971, 0.5]], "relaxed_in": "r²SCAN", "starting_structure": "a calculated one from the Alexandria database"}, "ground_state": {"method": "r²SCAN", "program": "dft", "energy_above_hull_meV_per_atom": 20, "magnetic_order": "none"}, "notes_on_the_results": {"notes": ["Without the coupling, neither edge is a threefold level that lies clear of the other bands, so no split-off energy is given.", "The remaining notes are on the crystal's structure and ground state.", "Another structure of this formula, one from the Materials Project in space group Pnma, lies 19 meV per atom below the crystal."]}, "run_times": {"this_property": ["r²SCAN+SOC single point with band energies (14 atoms, 30 k-points, with a search for the band edges over many further k-points): 25 s on 16 vCPUs (AMD EPYC)."]}}